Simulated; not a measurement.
{"formula": "Nb4N3", "space_group": "I4/mmm", "property": "orbital make-up of the electronic states", "method": {"name": "r²SCAN, with Löwdin's projections of the states", "program": "our DFT code", "known_error": "In our tests on 61 crystals, our DFT code and VASP agreed within 0.05 eV on a centre and 1 point on a share nine times in ten, but another choice of orbitals often changes a share by 10 to 60% of itself, and typically moves a centre by 0.1 eV, or by 0.3 for an early metal's d and 0.7 for a metal's p."}, "notes": ["Our DFT code projects the states on free atoms' orbitals, made orthogonal by Löwdin's method, and our own script averages over energy, so counts and shares are approximate.", "A shell's centre is the mean energy of the middle 80% of its filled states, over all its element's atoms, and its marks are the means around their 10% and 90% points. Its count includes its share of the bonds, so a formally empty shell has one too.", "What a shell has below the lowest energy that is counted, as in the 2s bands of N, O and F, is left out, so its count can be short.", "Energies are from the Fermi level, and states are counted down to −12 eV. A shell may have gaps between its marks, so its centre is a mean and needn't be a level. Weight in a distant band can pull a mark far out, and the centre too.", "Densities of states are of both spins, and are converged to about 5%, except beside narrow peaks and in dips. Those at the Fermi level are averaged over about 0.1 eV, so beside a steep edge they take in its tail.", "The rest of the states lies in shells that aren't named, such as most elements' outer s, or in no orbital, as between the atoms. Most metals' empty p shells aren't projected on, so their neighbours' counts and shares take in part of that weight."], "values": {"filled_shells": {"Nb 4d": {"electrons_per_atom": 3.7, "centre_eV": -3.39, "lower_mark_eV": -7.0, "upper_mark_eV": -0.6}, "N 2p": {"electrons_per_atom": 4.1, "centre_eV": -5.98, "lower_mark_eV": -7.5, "upper_mark_eV": -3.3}}, "states_at_the_fermi_level_per_eV_per_atom": 0.35, "mean_states_per_eV_per_atom_in_ranges_from_the_fermi_level": {"−1.5 to 0 eV": 0.48, "−0.3 to 0 eV": 0.44, "0 to 0.3 eV": 0.32, "0 to 1.5 eV": 0.52}, "shares_at_the_fermi_level_percent": {"Nb 4d": 84, "N 2p": 11, "the rest": 4}, "states_at_the_fermi_level_per_eV_per_atom_of_its_element": {"Nb 4d": 0.52, "N 2p": 0.092}}, "structure": {"cell": {"a": 4.394, "c": 8.622}, "sites": [["Nb", "4c", 0, 0.5, 0], ["Nb", "4e", 0, 0, 0.2596], ["N", "2a", 0, 0, 0], ["N", "4d", 0, 0.5, 0.25]], "relaxed_in": "r²SCAN", "starting_structure": "a calculated one from the Materials Project"}, "ground_state": {"method": "r²SCAN", "program": "our DFT code", "energy_above_hull_meV_per_atom": 80, "magnetic_order": "none"}, "notes_on_the_results": {"notes": ["Within 1.5 eV of the Fermi level the density of states, per eV and atom and averaged over about 0.1 eV, is highest (1.09) at +1.25 eV. Within 1.5 eV of the Fermi level it is lowest (0.30) at +0.35 eV."]}, "run_times": {"this_property": ["Our DFT code, r²SCAN single point with density of states (7 atoms, 9×9×9 k-mesh, 17×17×17 k-mesh for the density of states): 13 s on 16 vCPUs (AMD EPYC)."]}}